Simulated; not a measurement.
{"formula": "Bi8Se7", "space_group": "P-3m1", "property": "relaxed structure and formation energy", "method": {"name": "r²SCAN+rVV10", "program": "dft", "known_error": "On layered crystals in our tests, it missed measured formation enthalpies by 0.08 eV per atom and volumes by 1.9% on average. Its competing phases and elements may have used any of our builds. Put on one zero, their energies agreed within 0.13 meV per atom in nine of ten, but about one magnetic run in fifty ended in another state."}, "notes": ["The hull is built from a list of measured and predicted phases of these elements, in the same method. Most of those were relaxed by a learned potential and then loosely by DFT, which in a few left the potential's cell as it was.", "Without spin–orbit coupling, which lowers free atoms of Tl, Pb, Bi and Po, the cohesive energy is too high.", "A label such as Bi1 counts that element's sites, in the structure's order.", "The formation energy is relative to rhombohedral Bi and trigonal Se.", "Our list of phases has no other structure of this formula, so none was compared."], "caution": "Some of these results are doubtful; see the notes after them.", "values": {"formation_energy_eV_per_atom": -0.335, "energy_above_hull_meV_per_atom": 6, "cohesive_energy_eV_per_atom": 2.95, "band_gap_eV": 0.0, "states_at_fermi_level_per_eV_per_atom": 0.06, "unenhanced_sommerfeld_coefficient_mJ_per_K2_per_mol_of_atoms": 0.14, "density_g_per_cm3": 8.12, "volume_Å3_per_atom": 30.33, "magnetic_order": "none", "formation_energy_with_spin_orbit_eV_per_atom": -0.274, "band_gap_with_spin_orbit_eV": 0.0, "states_at_fermi_level_with_spin_orbit_per_eV_per_atom": 0.06, "dimensions_of_bonding": 2, "is_polar": false, "nearest_neighbours_Å": {"Bi–Se": 2.87, "Bi–Bi": 3.0}, "neighbours": {"Bi1, Bi3, Bi6, Bi8 and Bi9": "3 Bi at 3.00 Å [trigonal pyramid]", "Bi2, Bi4, Bi5, Bi7, Bi10, Bi11 and Bi12": "6 Se at 2.87 to 3.10 Å [BiSe₆ octahedron, angles 86 to 95°]", "Se1, Se3, Se5 and Se7": "6 Bi at 3.07 to 3.10 Å", "Se2, Se4, Se6, Se8, Se9, Se10 and Se11": "3 Bi at 2.87 to 2.89 Å"}, "lowest_mixture_of_other_formulas": [{"formula": "Bi2Se3", "space_group": "R-3m", "share_of_atoms": 0.778, "formation_energy_eV_per_atom": -0.439, "structure_is_from": "the Materials Project"}, {"formula": "Bi", "share_of_atoms": 0.222}], "energy_above_that_mixture_meV_per_atom": 6}, "structure": {"cell": {"a": 4.237, "c": 87.811}, "sites": [["Bi", "2c", 0, 0, 0.0685], ["Bi", "2c", 0, 0, 0.1356], ["Bi", "2c", 0, 0, 0.3333], ["Bi", "2c", 0, 0, 0.4004], ["Bi", "2d", "1/3", "2/3", 0.0213], ["Bi", "2d", "1/3", "2/3", 0.0883], ["Bi", "2d", "1/3", "2/3", 0.2861], ["Bi", "2d", "1/3", "2/3", 0.3532], ["Bi", "2d", "1/3", "2/3", 0.4901], ["Bi", "2d", "1/3", "2/3", 0.5571], ["Bi", "2d", "1/3", "2/3", 0.7567], ["Bi", "2d", "1/3", "2/3", 0.8216], ["Se", "1a", 0, 0, 0], ["Se", "2c", 0, 0, 0.1954], ["Se", "2c", 0, 0, 0.265], ["Se", "2c", 0, 0, 0.4603], ["Se", "2d", "1/3", "2/3", 0.1567], ["Se", "2d", "1/3", "2/3", 0.2263], ["Se", "2d", "1/3", "2/3", 0.4217], ["Se", "2d", "1/3", "2/3", 0.6169], ["Se", "2d", "1/3", "2/3", 0.6964], ["Se", "2d", "1/3", "2/3", 0.8819], ["Se", "2d", "1/3", "2/3", 0.9614]], "relaxed_in": "r²SCAN+rVV10", "before_relaxation": {"source": "a calculated one from the Materials Project", "space_group": "P-3m1", "cell": {"a": 4.287, "c": 88.641}, "sites": [["Bi", "2c", 0, 0, 0.0682], ["Bi", "2c", 0, 0, 0.1357], ["Bi", "2c", 0, 0, 0.3328], ["Bi", "2c", 0, 0, 0.4003], ["Bi", "2d", "1/3", "2/3", 0.0212], ["Bi", "2d", "1/3", "2/3", 0.0882], ["Bi", "2d", "1/3", "2/3", 0.2858], ["Bi", "2d", "1/3", "2/3", 0.3529], ["Bi", "2d", "1/3", "2/3", 0.49], ["Bi", "2d", "1/3", "2/3", 0.5571], ["Bi", "2d", "1/3", "2/3", 0.7568], ["Bi", "2d", "1/3", "2/3", 0.8218], ["Se", "1a", 0, 0, 0], ["Se", "2c", 0, 0, 0.1951], ["Se", "2c", 0, 0, 0.2649], ["Se", "2c", 0, 0, 0.4604], ["Se", "2d", "1/3", "2/3", 0.1566], ["Se", "2d", "1/3", "2/3", 0.2263], ["Se", "2d", "1/3", "2/3", 0.4217], ["Se", "2d", "1/3", "2/3", 0.6171], ["Se", "2d", "1/3", "2/3", 0.6967], ["Se", "2d", "1/3", "2/3", 0.8817], ["Se", "2d", "1/3", "2/3", 0.9615]]}}, "notes_on_the_results": {"notes": ["DFT reaches this structure both by itself and after a learned potential has taken the relaxation's first steps. No distortion of lower symmetry was looked for, except any that an order of spins or orbitals brings, so the crystal may be unstable against one.", "The values with spin–orbit coupling rest on a further run, with no atom moved. All the others leave it out. In our tests on four compounds of Pb, formation energies lay 0.12 eV per atom below measured enthalpies on average without the coupling, and 0.03 below with it. The coupling's change in the states at the Fermi level is only rough, above all near a band's edge, since its tetrahedra aren't corrected for the bands' curvature. The states vary steeply with energy near the Fermi level, so their average can be far from the density at that level itself.", "The states at the Fermi level are averaged over about 0.1 eV. Its bands overlap so little that this average may be what gives it most of them, so they and the Sommerfeld coefficient are only rough.", "Through their 6 Se, Bi2, Bi4, Bi5, Bi7 and Bi10 to Bi12 each share edges with 9 Bi, and corners with 3 Bi (Bi–Se–Bi 179 to 180°).", "The strongest bonds, judged by their lengths, form layers, and the shortest contact between those is Bi–Se at 3.58 Å.", "The relaxed crystal is itself among the listed phases, one from the Materials Project, and the Materials Project or the COD lists a sample in its space group.", "No moments survive from a start with parallel spins.", "It has no gap, as the valence and conduction bands overlap, by at least 0.13 eV.", "With spin–orbit coupling it has no gap, as the valence and conduction bands overlap by at least 0.42 eV. Without it there is none, as they overlap by at least 0.13 eV. The two overlaps come from different k-points, so a change in them needn't all be the coupling's.", "Its bands, in r²SCAN+rVV10, touch or overlap only slightly, and that functional can close a real gap."]}, "run_times": {"relaxation_and_ground_state": ["The learned potential PET-MAD, first guess at the structure, which DFT may not use (45 atoms): 17 s on 4 vCPUs (AMD EPYC).", "r²SCAN+rVV10 single point, 4 runs (45 atoms): from 20 s (81 k-points, light settings) to 47 s (27 k-points, spin-polarised) on 16 vCPUs (AMD EPYC), summing to 2.3 min.", "r²SCAN+rVV10 relaxation, 4 runs (45 atoms): from 48 s (49 k-points, 6 steps) to 91 s (81 k-points, 8 steps) on 16 vCPUs (AMD EPYC), summing to 4.6 min.", "r²SCAN+rVV10 single point with band energies, 3 runs (45 atoms, 81 k-points): from 53 s (bands at 23 k-points) to 63 s (bands at 39 k-points) on 16 vCPUs (AMD EPYC), summing to 2.9 min.", "r²SCAN+rVV10 single point with density of states (45 atoms, 49 k-points, 392-point k-mesh for the density of states): 4.1 min on 16 vCPUs (AMD EPYC).", "r²SCAN+rVV10+SOC single point with density of states (45 atoms, 49 k-points, 392-point k-mesh for the density of states): 4.7 min on 16 vCPUs (AMD EPYC).", "r²SCAN+rVV10+SOC single point with band energies (45 atoms, 49 k-points, bands at 9 k-points): 2.5 min on 16 vCPUs (AMD EPYC).", "Together these used 5.6 vCPU-hours."]}}